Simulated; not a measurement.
{"formula": "LiGdCu2As2", "space_group": "P-3m1", "property": "band gap", "method": {"name": "HSE06, without phonons or spin–orbit coupling", "program": "dft", "known_error": "In our tests HSE06 closed several narrow gaps, of up to 0.3 eV, and an optical one of 0.75 eV. A zero can also be false where the real crystal has a lower symmetry."}, "notes": ["The run keeps the crystal's symmetry, so it could miss a gap that needs orbitals or charges to order.", "The remaining notes are on the crystal's structure and ground state.", "r²SCAN can choose the wrong magnetic order in a metal."], "caution": "The crystal's structure or ground state is in some doubt; see the notes after the results.", "structure": {"cell": {"a": 4.117, "c": 6.774}, "sites": [["Li", "1a", 0, 0, 0], ["Gd", "1b", 0, 0, 0.5], ["Cu", "2d", "1/3", "2/3", 0.163], ["As", "2d", "1/3", "2/3", 0.7618]], "relaxed_in": "r²SCAN", "starting_structure": "a calculated one, made by putting other elements into a structure from the Materials Project or the Crystallography Open Database and relaxing it with the learned potential PET-OMat"}, "values": {"band_gap_eV": 0.0}, "ground_state": {"method": "r²SCAN", "program": "dft", "energy_above_hull_meV_per_atom": 0, "band_gap_eV": 0.0, "magnetic_order": "ferromagnetic", "kind_of_order_is_decided_in_this_method": false}, "notes_on_the_results": {"notes": ["Neither spin has a gap at the Fermi level in HSE06.", "The remaining notes are on the crystal's structure and ground state.", "The magnetic order is undecided, since the lowest states are too close to rank with confidence."]}, "run_times": {"this_property": ["HSE06 single point with band energies, 2 runs (6 atoms, 196 k-points, bands at 2 k-points, spin-polarised): 44 to 69 s each on 16 vCPUs (Intel Xeon).", "PBEsol+U single point, 2 runs (6 atoms, 36 k-points, spin-polarised): 6 to 7 s each on 4 vCPUs (Intel Xeon).", "PBEsol+U search for the lowest filling of the orbitals (6 atoms, 36 k-points, spin-polarised, light settings): 5 s on 4 vCPUs (Intel Xeon).", "Together these used 31 vCPU-minutes."]}}